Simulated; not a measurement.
{"formula": "C18H36F6N4NiO6S4", "space_group": "P-1", "property": "refractive index and optical absorption", "method": {"name": "r²SCAN+rVV10 by independent particles, moved to HSE06's gap, without excitons, local fields, phonons or spin–orbit coupling", "program": "dft"}, "notes": ["The onsets rest on HSE06's gap, which is too narrow in such crystals, and leave out excitons, which lower a real edge and so take back much of that error, or reverse it. In our two tests, that gap lay 0.3 and 0.4 eV above the measured edge of absorption.", "Coordinates of k are in the reciprocal axes of the conventional cell.", "The remaining notes are on the crystal's structure and ground state.", "In a crystal of molecules, the gap in r²SCAN+rVV10 was typically 35 to 45% narrower than by G₀W₀ in our tests."], "caution": "Some of these results are doubtful; see the notes after them.", "structure": {"cell": {"a": 8.892, "b": 9.138, "c": 9.733, "alpha": 73.21, "beta": 70.3, "gamma": 64.18}, "sites": [["N", "2i", 0.0274, 0.8593, 0.1918], ["N", "2i", 0.2103, 0.8358, 0.9109], ["H", "2i", 0.0108, 0.8482, 0.4154], ["H", "2i", 0.0491, 0.537, 0.3517], ["H", "2i", 0.0528, 0.2897, 0.8737], ["H", "2i", 0.0849, 0.9989, 0.2884], ["H", "2i", 0.118, 0.3173, 0.5387], ["H", "2i", 0.1194, 0.7306, 0.8066], ["H", "2i", 0.201, 0.8791, 0.5536], ["H", "2i", 0.2041, 0.6057, 0.0294], ["H", "2i", 0.2186, 0.1435, 0.7687], ["H", "2i", 0.2348, 0.6459, 0.2603], ["H", "2i", 0.2893, 0.9765, 0.6171], ["H", "2i", 0.2846, 0.8211, 0.1609], ["H", "2i", 0.3023, 0.8869, 0.8788], ["H", "2i", 0.3432, 0.6862, 0.7472], ["H", "2i", 0.4048, 0.6225, 0.9902], ["H", "2i", 0.4494, 0.2083, 0.6626], ["H", "2i", 0.4443, 0.2782, 0.4717], ["H", "2i", 0.4776, 0.6315, 0.4421], ["Ni", "1a", 0, 0, 0], ["C", "2i", 0.0102, 0.0572, 0.6826], ["C", "2i", 0.0799, 0.3673, 0.6398], ["C", "2i", 0.0874, 0.2338, 0.7771], ["C", "2i", 0.1888, 0.926, 0.6498], ["C", "2i", 0.2128, 0.7473, 0.1674], ["C", "2i", 0.217, 0.784, 0.7772], ["C", "2i", 0.2658, 0.6881, 0.0238], ["C", "2i", 0.2785, 0.2418, 0.0584], ["C", "2i", 0.428, 0.3149, 0.5746], ["O", "2i", 0.1923, 0.1701, 0.3439], ["O", "2i", 0.35, 0.3563, 0.2336], ["O", "2i", 0.5014, 0.9369, 0.7831], ["S", "2i", 0.2175, 0.4744, 0.6217], ["S", "2i", 0.3355, 0.204, 0.2341], ["F", "2i", 0.1277, 0.3692, 0.0555], ["F", "2i", 0.2624, 0.1086, 0.0424], ["F", "2i", 0.3983, 0.2761, 0.9419]], "relaxed_in": "r²SCAN+rVV10", "starting_structure": "a measured one from the Crystallography Open Database"}, "values": {"refractive_index_at_long_wavelengths": 1.61, "electronic_permittivity": 2.59, "refractive_index_at_589_nm": 1.63, "refractive_index_at_589_nm_by_polarisation": {"at 21° from c": 1.6, "at 41° from b": 1.63, "at 43° from a": 1.65}, "birefringence_at_long_wavelengths": 0.045, "birefringence_at_589_nm": 0.048, "abbe_number": 55, "onset_of_direct_absorption_at_1_per_μm_eV": 4.3, "onset_above_band_gap_eV": 0.27, "onset_of_direct_absorption_at_10_per_μm_eV": 4.41, "direct_absorption_at_589_nm_per_μm": 0, "efficiency_of_an_ideal_solar_cell_0.5_μm_thick_by_direct_absorption_percent": 0.0}, "ground_state": {"method": "r²SCAN+rVV10", "program": "dft", "energy_above_hull_meV_per_atom": 233, "magnetic_order": "none"}, "notes_on_the_results": {"notes": ["The shift to HSE06's gap, of 1.74 eV, is probably set by d or f levels. It would then be false for the other transitions, and this spectrum far from the real one.", "Every transition is moved up by 1.74 eV, which makes the least direct gap 4.04 eV, as in HSE06. That is also its band gap, to within 0.02 eV.", "The transition across r²SCAN+rVV10's least direct gap, at the zone-boundary point k = (0.5, 0.5, 0.5), is forbidden or nearly so: its Kane energy 2|p|²/m is under 0.01 eV. No transition at that point up to 3.0 eV higher has a mean Kane energy of 1 eV.", "Some polarisation reaches 1 per μm at 4.29 eV, but from 4.68 to 5.70 eV none does, and only at 6.56 eV do they all. The first polarisation lies at 42° from b and the last at 51° from a, 84° apart. In between, the strongest absorption falls back to 0.00 per μm, at 4.84 eV.", "Up to 11 eV, the mean ε₂, smoothed by 0.1 eV, has peaks of 0.34 at 4.4 eV, 0.20 at 5.8 eV, 1.2 at 6.3 eV and 1.0 at 6.9 eV.", "A weaker band lies below the main absorption, and the onset at 1 per μm may be either's.", "If this gap lies between the filled and the empty d levels of Ni, HSE06 may overstate it, since in pyrite it sets such levels over 1 eV farther apart than GW does (Zhang and Jiang, 2021, Front. Chem. 9, 747972). The onsets would then be too high, and the index too low.", "The remaining notes are on the crystal's structure and ground state.", "Its volume ends 5% smaller than in the measured structure from which it began. The calculation leaves out thermal and zero-point expansion."], "on_the_method": {"known_error": "In our test on pyrite, in which so large a shift was set by d levels, this method put the edge of absorption over 1 eV too high."}}, "run_times": {"this_property": ["HSE06 single point with band energies (75 atoms, 18 k-points, bands at 6 k-points): 65 s on 32 vCPUs (Intel Xeon).", "r²SCAN+rVV10 single point with independent-particle optics (75 atoms, 36 k-points, 298 bands, k·p interpolation between the k-points): 2.1 min on 16 vCPUs (Intel Xeon).", "r²SCAN+rVV10 single point with independent-particle optics (75 atoms, 36 k-points, 1 k-point for the optics, 100 empty bands): 33 s on 16 vCPUs (AMD EPYC).", "Together these used 77 vCPU-minutes."]}}